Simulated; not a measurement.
{"formula": "MnPd6Zn3", "space_group": "P2_1/m", "property": "magnetic ground state among collinear orders", "method": {"name": "r²SCAN", "program": "dft", "known_error": "On metals of V to Ni other than oxides and halides in our tests, it told rightly whether a magnet has a net moment or is an antiferromagnet in 82 of 96, made strong magnets' net moments 14% too large on average, and gave moments to 13 of 22 that have no magnetic order. Its competing phases and elements may have used any of our builds. Put on one zero, their energies agreed within 0.13 meV per atom in nine of ten, but about one magnetic run in fifty ended in another state."}, "notes": ["The moments are spins alone, and a site's is that within a sphere whose radius is about 0.4 of its atom's shortest bond.", "A label such as Pd5 counts that element's sites, in the structure's order.", "Plain r²SCAN's moments in the antiferromagnetic metals that we tested were about right where the measured ones are large, but 1 to 2 μB too high where those are about 2 μB or less. Plain r²SCAN also gives moments, small or large, to many metals that have no magnetic order."], "caution": "Some of these results are doubtful; see the notes after them.", "structure": {"cell": {"a": 8.012, "b": 4.079, "c": 8.86, "beta": 97.66}, "sites": [["Mn", "2e", 0.0538, 0.25, 0.3956], ["Pd", "2e", 0.1663, 0.25, 0.7094], ["Pd", "2e", 0.3684, 0.25, 0.3101], ["Pd", "2e", 0.5403, 0.25, 0.8991], ["Pd", "2e", 0.7378, 0.25, 0.4862], ["Pd", "2e", 0.85, 0.25, 0.789], ["Pd", "2e", 0.936, 0.25, 0.0954], ["Zn", "2e", 0.2449, 0.25, 0.0197], ["Zn", "2e", 0.4517, 0.25, 0.6031], ["Zn", "2e", 0.6489, 0.25, 0.191]], "relaxed_in": "r²SCAN", "starting_structure": "a calculated one from the Alexandria database"}, "values": {"magnetic_order": "antiferromagnetic", "kind_of_order_is_decided_in_this_method": true, "net_moment_μB_per_formula_unit": 0.0, "site_moments_μB": {"Mn": [4.21, -4.21], "Pd5": [0.07, -0.07]}, "list_of_orders": [{"order": "the ground state's order (spins opposed in all of the Mn–Mn pairs at 3.02 Å, all at 7.20 Å and all at 7.37 Å)", "energy_meV_per_magnetic_atom": -65}, {"order": "spins opposed in all of the Mn–Mn pairs at 3.02 Å, none at 7.20 Å and all at 7.37 Å", "energy_meV_per_magnetic_atom": -60}, {"order": "spins opposed in all of the Mn–Mn pairs at 3.02 Å, all at 7.20 Å and none at 7.37 Å", "energy_meV_per_magnetic_atom": -53}, {"order": "spins opposed in all of the Mn–Mn pairs at 3.02 Å, none at 7.20 Å and none at 7.37 Å", "energy_meV_per_magnetic_atom": -49}, {"order": "parallel spins", "energy_meV_per_magnetic_atom": 0}]}, "ground_state": {"method": "r²SCAN", "program": "dft", "energy_above_hull_meV_per_atom": 6}, "notes_on_the_results": {"notes": ["By their coarse meshes of k-points, the list's energies can be several meV off.", "Spins are opposed in all of the Mn–Mn pairs at 2.96 Å and in none at 4.08 Å. The spins form alternating (010) layers, 2.0 Å apart.", "This is the lowest state found from nine collinear starts. The list's distances and energies, per Mn, are from rougher runs with fewer k-points, on the structure relaxed from parallel spins. With the two compared states relaxed and with the full k-points, this state lies 69 meV per Mn below parallel spins. The list leaves out further states, from −17.7 up."]}}